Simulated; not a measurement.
{"formula": "ZnH2P2O7", "space_group": "C2/c", "property": "relaxed structure and formation energy", "method": {"name": "r²SCAN", "program": "dft", "known_error": "On oxides and halides in our tests, it missed measured formation enthalpies by 0.07 eV per atom and volumes by 1% on average. Its competing phases and elements may have used any of our builds. Put on one zero, their energies agreed within 0.13 meV per atom in nine of ten, but about one magnetic run in fifty ended in another state."}, "notes": ["A learned potential took the relaxation's first steps, and DFT finished it. No distortion of lower symmetry was looked for, except any that an order of spins or orbitals brings, so the crystal may be unstable against one.", "The hull is built from a list of measured and predicted phases of these elements, in the same method. Most of those were relaxed by a learned potential and then loosely by DFT, which in a few left the potential's cell as it was.", "A label such as O1 counts that element's sites, in the structure's order.", "The formation energy is relative to hcp Zn, H₂ molecules, black P (measured enthalpies usually start from red P or else from white P, which lies higher) and O₂ molecules.", "Our list of phases has no other structure of this formula, so none was compared.", "The gap in r²SCAN is typically 20 to 30% too narrow, by our tests."], "structure": {"cell": {"a": 6.929, "b": 7.752, "c": 9.23, "beta": 100.94}, "sites": [["Zn", "4a", 0, 0, 0], ["H", "8f", 0.1946, 0.2951, 0.1355], ["P", "8f", 0.1728, 0.3734, 0.6862], ["O", "4e", 0, 0.5321, 0.25], ["O", "8f", 0.0973, 0.2152, 0.6047], ["O", "8f", 0.1716, 0.1745, 0.1702], ["O", "8f", 0.2415, 0.0134, 0.8952]], "relaxed_in": "r²SCAN", "before_relaxation": {"source": "a guess, made by putting other elements into another crystal's structure, and relaxing or resizing it with learned potentials", "space_group": "C2/c", "cell": {"a": 6.964, "b": 7.74, "c": 9.269, "beta": 100.55}, "sites": [["Zn", "4a", 0, 0, 0], ["H", "8f", 0.1968, 0.2997, 0.1358], ["P", "8f", 0.1751, 0.3705, 0.6878], ["O", "4e", 0, 0.5366, 0.25], ["O", "8f", 0.1032, 0.2121, 0.6051], ["O", "8f", 0.1723, 0.1779, 0.1691], ["O", "8f", 0.2384, 0.0117, 0.892]]}}, "values": {"formation_energy_eV_per_atom": -1.945, "energy_above_hull_meV_per_atom": 0, "cohesive_energy_eV_per_atom": 4.68, "band_gap_eV": 5.99, "gap_is_direct": false, "least_direct_gap_eV": 6.01, "density_g_per_cm3": 3.29, "volume_Å3_per_atom": 10.14, "magnetic_order": "none", "dimensions_of_bonding": 3, "is_polar": false, "nearest_neighbours_Å": {"H–O": 1.01, "P–O": 1.48, "Zn–O": 1.98}, "neighbours": {"Zn": "6 O (2 at 1.98, 2 at 2.09 and 2 at 2.24 Å) [ZnO₆ octahedron, uneven bonds, angles 85 to 95°]", "H": "1 O at 1.01 Å, facing 1 O at 1.59 Å (O–H···O 170°)", "P": "4 O at 1.48 to 1.61 Å", "O1": "2 P at 1.61 Å (126° apart)", "O2 and O4": "1 P at 1.48 to 1.50 Å and 1 Zn at 1.98 to 2.09 Å (P–O–Zn 128 to 179°)", "O3": "1 H at 1.01 Å, 1 P at 1.59 Å and 1 Zn at 2.24 Å (P–O–Zn 129°)"}, "lowest_mixture_of_other_formulas": [{"formula": "H3PO4", "space_group": "P2_1/c", "share_of_atoms": 0.444, "formation_energy_eV_per_atom": -1.61, "structure_is_from": "the Materials Project"}, {"formula": "Zn2P2O7", "space_group": "Pbcm", "share_of_atoms": 0.306, "formation_energy_eV_per_atom": -2.188, "structure_is_from": "the Materials Project"}, {"formula": "ZnP2O6", "space_group": "C2/c", "share_of_atoms": 0.25, "formation_energy_eV_per_atom": -2.219, "structure_is_from": "the Materials Project"}], "energy_above_that_mixture_meV_per_atom": -6}, "notes_on_the_results": {"notes": ["Through its 6 O, Zn shares corners with 6 P. Through its 4 O, P shares corners with 3 Zn and 1 P (P–O–P 126°).", "The Zn₂P₂O₇ in the mixture lies 3 meV per atom below a measured form, which is in space group C2/c (COD 2310787).", "The relaxed crystal is itself among the listed phases, one built by analogy with a form of MnH₂P₂O₇.", "No moments survive from a start with parallel spins.", "The band gap is indirect, from the zone-boundary point k = (0.5, 0.5, 0) to Γ. The least direct gap lies at Γ. Here k is in the reciprocal axes of the conventional cell."]}, "run_times": {"relaxation_and_ground_state": ["The learned potential PET-MAD, first guess at the structure, which DFT may not use (24 atoms): 10 s on 4 vCPUs (Intel Xeon).", "r²SCAN single point (24 atoms, 45 k-points, spin-polarised): 25 s on 4 vCPUs (Intel Xeon).", "r²SCAN single point (24 atoms, 144 k-points): 5 s on 16 vCPUs (AMD EPYC).", "r²SCAN relaxation (24 atoms, 45 k-points, 9 steps): 9 s on 16 vCPUs (Intel Xeon).", "r²SCAN single point with band energies (24 atoms, 45 k-points, bands at 74 k-points): 8 s on 16 vCPUs (AMD EPYC).", "r²SCAN single point with band energies (24 atoms, 45 k-points, bands at 13 k-points): 20 s on 4 vCPUs (Intel Xeon).", "Together these used 9.5 vCPU-minutes."]}}